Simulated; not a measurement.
{"formula": "Ca3P2", "space_group": "P-3m1", "property": "electric field gradients and quadrupole couplings", "method": {"name": "r²SCAN+rVV10", "program": "dft", "known_error": "In our tests on 74 crystals, 83 quadrupole couplings of various elements lay typically 10% from the measured ones, and within 25% four times in five, though small ones can be far off."}, "notes": ["The gradients are for atoms at rest. Vzz is the tensor's principal value of largest size. A coupling is the size of eQVzz/h, for the isotope's tabulated quadrupole moment Q (Stone, IAEA, INDC(NDS)-0833, 2021). A site's number counts its element's sites in the structure's order.", "The remaining notes are on the crystal's structure and ground state.", "The gap in r²SCAN+rVV10 is typically 20 to 30% too narrow, by our tests."], "caution": "The crystal's structure or ground state is in some doubt; see the notes after the results.", "values": {"sites": {"Ca1": {"Vzz_1e21_V_per_m2": 0.69, "asymmetry": 0.0, "Vzz_axis": "along c", "isotope": "43Ca", "quadrupole_coupling_size_MHz": 0.682, "highest_NQR_line_MHz": 0.146}, "Ca2": {"Vzz_1e21_V_per_m2": 1.68, "asymmetry": 0.0, "Vzz_axis": "along c (towards a neighbouring P)", "isotope": "43Ca", "quadrupole_coupling_size_MHz": 1.65, "highest_NQR_line_MHz": 0.354}, "P": {"Vzz_1e21_V_per_m2": 0.74, "asymmetry": 0.0}}}, "structure": {"cell": {"a": 4.674, "c": 6.906}, "sites": [["Ca", "1a", 0, 0, 0], ["Ca", "2d", "1/3", "2/3", 0.3379], ["P", "2d", "1/3", "2/3", 0.7716]], "relaxed_in": "r²SCAN+rVV10", "starting_structure": "a calculated one from the Open Quantum Materials Database"}, "ground_state": {"method": "r²SCAN+rVV10", "program": "dft", "energy_above_hull_meV_per_atom": 12, "magnetic_order": "none"}, "notes_on_the_results": {"notes": ["The remaining notes are on the crystal's structure and ground state.", "The crystal lies 12 meV per atom above another structure of this formula, one from OQMD in space group C2/m."]}, "run_times": {"this_property": ["r²SCAN+rVV10 single point with electric field gradients (5 atoms, 384 k-points): 7 s on 4 vCPUs (AMD EPYC)."]}}